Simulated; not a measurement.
{"formula": "Tb7MnI12", "space_group": "R-3", "property": "lattice thermal conductivity", "of": {"temperature_K": 600}, "method": {"name": "the phonons' Boltzmann equation with three-phonon, four-phonon and isotope scattering but none by spins, and wave-like tunnelling between branches, on forces from r²SCAN+rVV10", "program": "Our DFT code, phono3py 4.13 and FourPhonon 1.3, with our own scripts for the force constants", "known_error": "In our tests near 300 K, some in PBEsol, crystals that were too anharmonic for this method or had imaginary modes came out at 0.3 to 4 times the measured value."}, "notes": ["The crystal is taken as perfectly ordered, and any mixing of its elements on one kind of site, as in a solid solution, would usually lower the conductivity, and greatly if their masses differ widely.", "The forces are those of the antiferromagnetic state that was calculated, at 0 K. Heat that the spins carry is left out, and so is their scattering of phonons. That scattering would lower the lattice's part, above all where the spins are disordered. In our test at 300 K, MnF₂, MnO and MnTe, and NiO and Fe₂O₃ with a U, came out at 0.7 to 1.4 times their measured conductivities, but Cr₂O₃ at 3.4 times.", "An element's sites are numbered in the order in which the structure lists them.", "Wavevectors q are in the reciprocal axes of the conventional cell. After ≡ comes the shortest equivalent one.", "Our tests of these vibrations against measurement had no crystal with a partly filled 4f shell in the core.", "The values leave out spin–orbit coupling.", "The remaining notes are on the crystal's structure and ground state.", "Tb is calculated as trivalent, with its 4f electrons held in the core, so their moment and levels are left out. Its PAW file is pslibrary's, regenerated with an added f projector that was set by agreement with VASP.", "The ground state leaves out spin–orbit coupling, which may narrow or close its gap.", "Without a U, the gap in r²SCAN+rVV10 of a compound with moments on an open d shell can be several times too narrow.", "r²SCAN+rVV10 can choose the wrong magnetic order, or give one to a crystal that really has none."], "caution": "Some of these results are doubtful; see the notes after them.", "values": {"conductivity_W_per_m_K": null}, "structure": {"cell": {"a": 15.415, "c": 10.676}, "sites": [["Tb", "3a", 0, 0, 0], ["Tb", "18f", 0.0445, 0.1609, 0.3579], ["Mn", "3b", 0, 0, 0.5], ["I", "18f", 0.016, 0.5874, 0.1601], ["I", "18f", 0.0508, 0.1823, 0.8401]], "relaxed_in": "r²SCAN+rVV10", "starting_structure": "a calculated one from the Materials Project"}, "ground_state": {"method": "r²SCAN+rVV10", "program": "our DFT code", "energy_above_hull_meV_per_atom": 3, "magnetic_order_without_4f_moments": "antiferromagnetic"}, "notes_on_the_results": {"notes": ["The conductivity isn't settled, since in displacements as large as thermal motion's at 600 K the cubic forces are 30.3% of the harmonic ones, and we trust force constants of the lattice at rest only up to 30%. Its phonons' widths are on average 5.1% of their frequencies. The fitted force constants give no imaginary phonon.", "The solution itself came to 0.37 W/(m K), as a mean over directions. That and the figures below may be far off, and count as no values. In our tests, crystals that were too anharmonic mostly came out at 0.4 to 0.9 times their measured conductivities, but CuI at 4 times. The force constants were fitted to the forces in 36 randomly displaced supercells, without the long-range forces of Born charges, which couldn't be calculated.", "By direction, the solution came to 0.38 W/(m K) in the plane of a and b, and 0.35 along c.", "The heat capacity is 1.13 MJ/(m³ K). In displacements as large as classical thermal motion's, the cubic forces are 30% of the harmonic ones. The strongest bonds set that figure, which says little of a loosely held atom. Over all the modes, most of which carry little heat, the phonons' widths are on average 5.1% of their frequencies. Four-phonon collisions make 12% of the scattering of those that carry the heat.", "Half of the heat is carried by phonons below 20 cm⁻¹, and nine tenths below 59, in a spectrum that reaches 224 and whose widest gap runs from 149 to 215. Half is carried by free paths of over 12 nm, in modes that hold 0.62% of the heat capacity. Half is carried by phonons that are faster than 1.4 km/s, and half by those that live longer than 8.0 ps. These medians follow whichever modes still carry the heat, so more scattering can raise them.", "By frequency, in steps of 20 cm⁻¹ from zero, the shares of the heat are 48, 38, 4, 3, 2 and 3%, with 2% above 120. By branch, counted from the lowest at each wavevector, the first 6 carry 28, 26, 26, 2, 1 and 1%, and the other 54 together 15%.", "These are the 8 modes with the largest shares of the heat on this mesh of 375 wavevectors, each with its number of equivalent wavevectors, its frequency, speed and lifetime, and their joint share: branch 3 at q = (1/5, 0, 0), ×6, 13 cm⁻¹, 2.6 km/s, 25 ps, 8.8%; branch 1 at q = (1/5, 0, 0), ×6, 7 cm⁻¹, 1.6 km/s, 48 ps, 6.2%; branch 2 at q = (1/5, 0, 0), ×6, 8 cm⁻¹, 1.7 km/s, 33 ps, 5.0%; branch 1 at q = (1/5, 0, 1/5), ×6, 11 cm⁻¹, 1.4 km/s, 27 ps, 2.9%; branch 3 at q = (1/5, 1/5, 0), ×6, 22 cm⁻¹, 2.4 km/s, 10 ps, 2.6%; branch 3 at q = (0, 1/5, 1/5), ×6, 19 cm⁻¹, 2.2 km/s, 8.1 ps, 2.3%; branch 3 at q = (1/5, 0, 1/5), ×6, 20 cm⁻¹, 2.4 km/s, 6.9 ps, 2.2%; branch 1 at q = (1/5, 1/5, 0), ×6, 12 cm⁻¹, 1.3 km/s, 24 ps, 1.9%. The modes nearest Γ also stand for the longer waves that the mesh misses, so their shares, and those of the lowest frequencies, depend on the mesh.", "It would be 12% higher without four-phonon scattering, the same with one isotope of each element, and 1% higher by relaxation times. Tunnelling between modes gives 28% of it, or 0.10 W/(m K), which is left out of the shares of the heat above. Our own correction for the longest sound waves, which phono3py's mesh samples poorly, gives 10% of the conductivity. In grains of 100 nm, whose walls scatter every phonon, it is 0.32 W/(m K), or 86% as much. That includes 0.10 W/(m K) of tunnelling, which was calculated again with the walls' scattering added to the modes' widths. Of the heat in those grains, tunnelling aside, half is carried below 22 cm⁻¹ and nine tenths below 75, and the lowest three branches carry 77%. Tunnelling isn't calculated again for the mean values without four-phonon scattering and with one isotope of each element, but is held at 0.10 W/(m K).", "By the fitted force constants, the lowest optical mode at Γ is 36 cm⁻¹, with 50% of its kinetic energy on I (47% on I2) and 49% on Tb (41% on Tb1); and the lowest mode of the waves that double the cell, at q = (0, 1/2, 1) ≡ (1/2, 1/2, 0), is 24 cm⁻¹, with 50% of its kinetic energy on I (35% on I2 and 15% on I1) and 48% on Tb (34% on Tb2 and 14% on Tb1). Under 40 cm⁻¹ the fit can be off by tens of cm⁻¹, and can hide a weak instability. A mode can be low because its atoms are heavy, so these shares needn't show which atom is held most loosely.", "At 600 K its phonons are strongly damped. Heat then also shifts their frequencies, which is left out, and can change the value by a third or more. The 4f levels of Tb, which scatter phonons and hold heat in a real crystal, are left out.", "A separate calculation of its harmonic spectrum, by frozen waves, found no imaginary mode at its own wavevectors."]}, "run_times": {"this_property": ["Drawing of randomly displaced supercells: 3 s on 4 vCPUs (AMD EPYC).", "Our DFT code, r²SCAN+rVV10 single point, 23 runs (spin-polarised): from 9.6 min (160 atoms, 6 k-points) to 30 min (200 atoms, 2×2×2 k-mesh) on 32 vCPUs (Intel Xeon), summing to 5.9 h.", "Our DFT code, r²SCAN+rVV10 single point, 17 runs (spin-polarised): from 7.9 min (120 atoms, 6 k-points) to 26 min (200 atoms, 3 k-points) on 16 vCPUs, summing to 3.9 h.", "Our DFT code, PBEsol+U single point, 3 runs (40 atoms, spin-polarised): from 27 s (2×2×2 k-mesh) to 2.0 min (32 k-points) on 16 vCPUs, summing to 3.2 min.", "Our DFT code, PBEsol+U search for the lowest filling of the orbitals (40 atoms, 4 k-points, spin-polarised, light settings): 90 s on 4 vCPUs (Intel Xeon).", "Our DFT code, PBEsol+U relaxation, 2 runs (40 atoms, spin-polarised): 3.4 min (32 k-points, 2 steps) and 11 min (3×3×3 k-mesh, 10 steps) on 16 vCPUs (Intel Xeon).", "Our DFT code, PBEsol+U single point with band energies (40 atoms, 32 k-points, bands at 41 k-points, spin-polarised): 4.9 min on 32 vCPUs (Intel Xeon).", "Our DFT code, PBEsol+U single point with band energies, 2 runs (40 atoms, 32 k-points, spin-polarised): 5.6 min (bands at 19 k-points) and 7.3 min (bands at 27 k-points) on 16 vCPUs (Intel Xeon).", "phono3py and FourPhonon, phonon Boltzmann transport with three-phonon scattering and randomly sampled four-phonon processes, after a fit of force constants to given forces (20 atoms, 375 three-phonon q-points): 3.4 min on 16 vCPUs (AMD EPYC).", "Together these used 262 vCPU-hours."]}}